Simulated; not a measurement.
{"formula": "NbRhGe", "space_group": "Pnma", "property": "surface energy and work function", "of": {"face": "(2 1 0)", "termination": "Ge, with Nb at 0.19 Å beneath it as cut"}, "method": {"name": "r²SCAN on a slab", "program": "dft", "known_error": "In our r²SCAN tests, work functions were 0.2 eV too low on average and up to 0.7 (37 faces of 16 crystals), and five elements' mean surface energies within 21% of measurement; compounds' are untested."}, "notes": ["The surface stress is rough: in our test on one face of a metal, it went from 0.8 to 1.9 N/m with the mesh and the thickness.", "The slab is bare and stoichiometric. A learned potential (PET-OMat) chose its cut and starting positions, from which r²SCAN relaxed it. A reconstruction may have been missed, and no other thickness was tried."], "structure": {"cell": {"a": 6.471, "b": 3.838, "c": 7.434}, "sites": [["Nb", "4c", 0.0275, 0.25, 0.1784], ["Rh", "4c", 0.1431, 0.25, 0.562], ["Ge", "4c", 0.261, 0.25, 0.8761]], "relaxed_in": "r²SCAN", "starting_structure": "a calculated one from the Materials Project", "slab": {"atoms": 60, "thickness_A": 12.4, "surface_cell": {"a": 7.43, "b": 10.04, "gamma": 90.0}}}, "values": {"surface_energy_J_per_m2": 2.0, "work_function_eV": 4.59, "tensile_surface_stress_averaged_over_directions_N_per_m": 2.5, "outer_atoms_move_out_from_slab_middle_A": {"Ge": 0.08}}, "ground_state": {"method": "r²SCAN", "program": "dft", "energy_above_hull_meV_per_atom": 0, "magnetic_order": "none"}, "notes_on_the_results": {"notes": ["The cut breaks 16.1 Nb–Rh (2.94 to 3.06 Å), 10.7 Nb–Ge (2.71 to 2.78 Å), 10.7 Rh–Ge (2.44 to 2.52 Å), 8.0 Nb–Nb (3.29 to 3.41 Å) and 2.7 Rh–Rh (2.82 Å) bonds per nm², for the two new faces together."]}, "run_times": {"this_property": ["The learned potential PET-OMat, first guess at the structure, which DFT may not use (12 atoms): 9 s on 4 vCPUs (Intel Xeon).", "The learned potential PET-OMat, screening and relaxations of candidate slabs, 3 runs (at most 112 atoms): from 67 s (1 face) to 2.4 min (13 faces) on 16 vCPUs, summing to 5.1 min.", "r²SCAN relaxation in a fixed cell, 3 runs (cell with vacuum): from 33 s (24 atoms, 60 k-points, 6 steps) to 93 s (60 atoms, 20 k-points, 7 steps) on 16 vCPUs (AMD EPYC), summing to 3.1 min.", "r²SCAN single point, 6 runs: from 15 s (12 atoms, 1,320 k-points) to 1.7 min (60 atoms, 48 k-points, cell with vacuum) on 16 vCPUs, summing to 4.2 min.", "Together these used 3.3 vCPU-hours.", "These runs were for 3 cuts of its faces together."]}}